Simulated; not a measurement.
{"formula": "Ca3Al2Si3O12", "space_group": "Ia-3d", "property": "point defect", "of": {"defect": "Mn on Al's site"}, "method": {"name": "HSE06 supercell at one k-point, with the atoms held where r²SCAN left them after a search in PBEsol, and corrected for its size", "program": "VASP 6.6.1, with our DFT code for the band gap and the permittivities, and pydefect 0.10.1 for the correction", "known_error": "Twelve levels of V to Ni in five semiconductors, none an oxide or halide, lay 0.2 eV too near the valence band on average and up to 0.75."}, "notes": ["VASP then ran HSE06 on five of the defect's structures and on the perfect cell, with the atoms held. Those are the states that were stable in r²SCAN or might become so, with any other spin that lay lowest in PBEsol but that neither of the two could hold, and the hybrid hasn't tested any other charge. The valence-band top is the perfect cell's highest level, moved by r²SCAN's step from its k-point to the true top, and the gap of 7.1 eV is HSE06's by our DFT code.", "Where Mn has a partly filled d or f shell, its levels are less sure, since its structures and spins come from semilocal functionals, and a hybrid too can misplace such a shell.", "Only the nearest neighbours are listed, so longer bonds may be left out.", "The remaining notes are on the crystal's structure and ground state.", "The gap in r²SCAN is typically 20 to 30% too narrow, by our tests."], "caution": "Some of these results are doubtful; see the notes after them.", "values": {"host_band_gap_eV": 7.07, "stable_charges": [1, 0, -1], "transition_levels": [{"charges": "+1/0", "above_valence_band_eV": 2.14, "below_conduction_band_eV": 4.92}, {"charges": "0/-1", "above_valence_band_eV": 3.57, "below_conduction_band_eV": 3.49}]}, "structure": {"cell": {"a": 11.846}, "sites": [["Ca", "24c", 0.125, 0, 0.25], ["Al", "16a", 0, 0, 0], ["Si", "24d", 0.375, 0, 0.25], ["O", "96h", 0.0383, 0.0451, 0.6512]], "relaxed_in": "r²SCAN", "starting_structure": "a measured one from the Crystallography Open Database"}, "ground_state": {"method": "r²SCAN", "program": "our DFT code", "energy_above_hull_meV_per_atom": 0, "magnetic_order": "none"}, "notes_on_the_results": {"notes": ["Charges from +4 to −2 were calculated, in a supercell of 80 atoms whose images lie 10.3 Å apart. There, at one mean-value k-point, away from Γ, VASP relaxed 35 defect structures with PBEsol, and then, with r²SCAN, the best at each charge that the defect held. A relaxation stops, often at its first step in the second functional, once it is predicted to gain under 4 meV more in the first or 8 meV in the second, and that gain is counted. One that runs out of steps may have up to 50 meV left. The size correction (after Kumagai and Oba) uses a static permittivity of 8.6.", "As the Fermi level rises through the gap, the defect's charge goes from +1 to 0, then −1. (+1/0) lies 2.14 eV above the valence-band top and 4.92 eV below the conduction-band bottom. (0/−1) lies 3.57 eV above the valence-band top and 3.49 eV below the conduction-band bottom.", "Counting from the valence-band top, the study from r²SCAN's energies, in the same gap, has (+1/0) at 2.82 eV; (0/−1) at 3.99 eV.", "At a charge of +1, with three unpaired electrons and 98% of the atoms' spin on one Mn, it has 6 O at 1.91 Å, where Al had 6 O at 1.92 Å. At a charge of 0, with four unpaired electrons and 95% of the atoms' spin on one Mn, it has 6 O at 1.93 to 2.06 Å, where Al had 6 O at 1.92 Å. At a charge of −1, with five unpaired electrons and 96% of the atoms' spin on one Mn, it has 6 O at 2.11 Å, where Al had 6 O at 1.92 Å.", "In HSE06 some of the charge is in a band at a charge of +4, so that state is left out.", "HSE06 often makes so wide a gap too narrow, by a few tenths of an eV or, in the widest, by over 2 eV, so levels may lie further from one edge or both than is given, and one just inside the true gap may be missed."]}, "run_times": {"this_property": ["Our DFT code, r²SCAN single point (80 atoms, 3×3×3 k-mesh): 8 s on 16 vCPUs (AMD EPYC).", "Our DFT code, HSE06 single point (80 atoms, 2×2×2 k-mesh): 2.9 min on 16 vCPUs (AMD EPYC).", "Our DFT code, r²SCAN single point with band energies (80 atoms, 3×3×3 k-mesh, bands at 4 k-points): 12 s on 16 vCPUs (AMD EPYC).", "Our DFT code, r²SCAN DFPT Γ-point phonons, permittivity and Born charges with their ground state (80 atoms, 3×3×3 k-mesh, further k-points of its own for the field's response): 9.0 min on 16 vCPUs (Intel Xeon).", "pydefect, finite-size charge corrections, 39 runs: 2 to 4 s each on 4 vCPUs, summing to 1.7 min.", "Its runs, timed or not, include those on the perfect crystal, and the semilocal search for the defect's structures."]}}